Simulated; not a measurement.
{"formula": "Na2AgUSe4", "space_group": "P2/m", "property": "electric field gradients and quadrupole couplings", "method": {"name": "r²SCAN+rVV10", "program": "dft", "known_error": "In our tests on 74 crystals, none a known magnet or with a U, 83 quadrupole couplings lay typically 10% from the measured ones, but small ones can be far off, and in four salts with nearly degenerate d orbitals Fe's Mössbauer splittings were mostly 1.6 to 3 times too large."}, "notes": ["The gradients are for atoms at rest. Vzz is the tensor's principal value of largest size. A coupling is the size of eQVzz/h, for the isotope's tabulated quadrupole moment Q (Stone, IAEA, INDC(NDS)-0833, 2021). A site's number counts its element's sites in the structure's order.", "Spin–orbit coupling is left out, which can move the gradients at and beside U. In our tests it moved some heavy elements' by next to nothing, and Bi's in Bi₂Se₃ by over half.", "The gradients are those of the magnetic state, whose order, uneven filling of the orbitals or slight distortion can give a site a gradient or an asymmetry that the structure's symmetry forbids. Where it makes a site's atoms differ, the largest is given. An NQR line leaves out the hyperfine field of that order, which would split it.", "The remaining notes are on the crystal's structure and ground state.", "A partly filled 5f shell has several states in r²SCAN, and a calculation can end in one that is up to 0.1 eV per atom above the lowest, with another gap and another ranking of the magnetic orders.", "The ground state's moments on uranium are the spins alone, without the orbital moments that spin–orbit coupling brings. The real moments on uranium, and their order, may be quite different, or they may vanish.", "r²SCAN puts the filled 5f levels of uranium too high and the empty ones too low, which can close a gap.", "r²SCAN+rVV10 can give a metal moments that are too large, or that the real one lacks, and can choose the wrong order."], "caution": "Some of these results are doubtful; see the notes after them.", "values": {"sites": {"Na1": {"Vzz_1e21_V_per_m2": -0.42, "asymmetry": 0.1, "Vzz_axis": "at 14° to its shortest bond (to Se)", "isotope": "23Na", "quadrupole_coupling_size_MHz": 1.06, "highest_NQR_line_MHz": 0.529}, "Na2": {"Vzz_1e21_V_per_m2": 0.37, "asymmetry": 0.45, "Vzz_axis": "along a", "isotope": "23Na", "quadrupole_coupling_size_MHz": 0.928, "highest_NQR_line_MHz": 0.48}, "Ag": {"Vzz_1e21_V_per_m2": 2.01, "asymmetry": 0.32}, "U": {"Vzz_1e21_V_per_m2": null}, "Se1": {"Vzz_1e21_V_per_m2": -6.96, "asymmetry": 0.09}, "Se2": {"Vzz_1e21_V_per_m2": 7.12, "asymmetry": 0.24}}}, "structure": {"cell": {"a": 6.658, "b": 4.176, "c": 7.309, "beta": 108.07}, "sites": [["Na", "1a", 0, 0, 0], ["Na", "1e", 0.5, 0.5, 0], ["Ag", "1f", 0, 0.5, 0.5], ["U", "1g", 0.5, 0, 0.5], ["Se", "2m", 0.2574, 0, 0.7356], ["Se", "2n", 0.2574, 0.5, 0.2722]], "relaxed_in": "r²SCAN+rVV10", "starting_structure": "a calculated one from the Alexandria database"}, "ground_state": {"method": "r²SCAN+rVV10", "program": "dft", "energy_above_hull_meV_per_atom": 39, "magnetic_order": "antiferromagnetic", "kind_of_order_is_decided_in_this_method": false}, "notes_on_the_results": {"notes": ["In 10²¹ V/m², Vzz comes out as −16.4 (asymmetry 0.81) at U. That isn't given as a value, since the f shell may be partly filled, and this calculation can't be relied on for which of its orbitals are filled.", "At Ag, Se1 and Se2, a coarser mesh of k-points may change the gradient by up to a quarter, or by 0.04 × 10²¹ V/m² where it is small.", "Where the asymmetry is near 1, Vzz's sign and axis say little.", "The remaining notes are on the crystal's structure and ground state.", "The magnetic order is undecided, since the lowest states are too close to rank with confidence."]}, "run_times": {"this_property": ["r²SCAN+rVV10 single point with electric field gradients, 2 runs (16 atoms, spin-polarised): 88 s (240 k-points) and 6.8 min (520 k-points) on 16 vCPUs (Intel Xeon)."]}}